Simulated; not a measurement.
{"formula": "BaV2TeO8", "space_group": "C2/m", "property": "Bader charges", "method": {"name": "r²SCAN, with Bader's analysis of the density", "program": "our DFT code", "known_error": "In our tests on over 100 crystals, our DFT code's and VASP's mean charges of an element differed by 0.01 e in the median, and by about 0.3 e at most, in perchlorates, where our DFT code's match a calculation with all the electrons."}, "notes": ["Sites are numbered by element in the order of the structure's list, and are given only where an element's atoms differ by 0.05 e or more.", "A Bader charge is not an oxidation state: in a salt it's usually smaller, and in an alloy it also counts how the atoms share the space.", "Our own script averages the atoms' charges, and gives any maximum of the density on a bond between two like atoms of a non-metal or metalloid to those atoms.", "The values leave out spin–orbit coupling.", "The remaining notes are on the crystal's structure and ground state.", "The gap in r²SCAN is typically 20 to 30% too narrow, by our tests."], "caution": "The crystal's structure or ground state is in some doubt; see the notes after the results.", "structure": {"cell": {"a": 8.724, "b": 5.764, "c": 7.901, "beta": 93.76}, "sites": [["Ba", "2a", 0, 0, 0], ["V", "4i", 0.3766, 0, 0.7177], ["Te", "2c", 0, 0, 0.5], ["O", "4i", 0.2395, 0, 0.553], ["O", "4i", 0.3037, 0, 0.9058], ["O", "8j", 0.0133, 0.2479, 0.2973]], "relaxed_in": "r²SCAN", "starting_structure": "a calculated one from the Alexandria database"}, "values": {"mean_charges_e": {"Ba": 1.71, "V": 2.24, "Te": 2.58, "O": -1.1}, "charges_of_unlike_sites_e": {"O1": -1.06, "O2": -1.03, "O3": -1.15}, "mean_basin_volumes_Å3": {"Ba": 26.0, "V": 7.8, "Te": 13.2, "O": 17.4}}, "ground_state": {"method": "r²SCAN", "program": "our DFT code", "energy_above_hull_meV_per_atom": 63, "magnetic_order": "none"}, "notes_on_the_results": {"notes": ["The basins leave out 2% of the cell, where the density is under 0.001 electrons per bohr³.", "The remaining notes are on the crystal's structure and ground state.", "Another structure of this formula, a measured one (COD 2014795) in space group P2_1/c, lies 60 meV per atom below the crystal."]}, "run_times": {"this_property": ["Our DFT code, r²SCAN single point with Bader charges (12 atoms, 196 k-points): 21 s on 4 vCPUs (AMD EPYC)."]}}